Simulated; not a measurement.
{"formula": "NaTl3Pu2Se6", "space_group": "C2/m", "property": "effective masses", "method": {"name": "r²SCAN+rVV10 without spin–orbit coupling or phonons, as the bare bands' conductivity masses, averaged over each edge's carriers at 300 K", "program": "The DFT code and BoltzTraP2 26.3.1", "known_error": "We have no test on magnets or on bands as narrow as its electrons', whose masses depend strongly on the functional, and whose real carriers often hop as small polarons."}, "notes": ["A carrier's mass is the harmonic mean over directions.", "The distance to the next band is the least at one k-point, among the states within 0.1 eV of the edge.", "The masses are averaged over magnetic domains.", "The moments are held in their order, which a real crystal may have lost at 300 K. Another order, even of nearly the same energy, can halve or double a heavy mass.", "Values are capped at 50 mₑ. A heavier mass is only rough, and the interpolation's noise can make it far too light.", "In reality an actinide's 5f bands are much changed by spin–orbit coupling and by correlation, which are left out, so the figures for any edge that is made of them are only a rough guide.", "The remaining notes are on the crystal's structure and ground state.", "A partly filled 5f shell has several states in r²SCAN, and a calculation can end in one that is up to 0.1 eV per atom above the lowest, with another gap and another ranking of the magnetic orders.", "r²SCAN puts the filled 5f levels of plutonium too high and the empty ones too low, so the real gap may be much wider than r²SCAN's.", "r²SCAN+rVV10 can choose the wrong magnetic order, or give one to a crystal that really has none."], "caution": "Some of these results are doubtful; see the notes after them.", "values": {"electron_mass_mₑ": 14, "electron_masses_by_direction_mₑ": {"along b": 6.6, "at 3° from a": 20, "at 3° from the normal to the ab plane": "over 50"}, "electron_density_of_states_mass_mₑ": 11, "effective_density_of_conduction_states_at_300_K_per_cm3": 9.7e+20, "distance_to_the_next_conduction_band_of_its_spin_eV": 0.05, "hole_mass_mₑ": 1.6, "hole_masses_by_direction_mₑ": {"at 10° from the normal to the ab plane": 0.92, "along b": 1.6, "at 10° from a": 5.7}, "hole_density_of_states_mass_mₑ": 2.1, "effective_density_of_valence_states_at_300_K_per_cm3": 7.4e+19, "distance_to_the_next_valence_band_of_its_spin_eV": 0.07}, "structure": {"cell": {"a": 7.29, "b": 12.547, "c": 7.914, "beta": 107.41}, "sites": [["Na", "2a", 0, 0, 0], ["Tl", "2d", 0, 0.5, 0.5], ["Tl", "4h", 0, 0.1579, 0.5], ["Pu", "4g", 0, 0.3318, 0], ["Se", "4i", 0.2873, 0, 0.7995], ["Se", "8j", 0.2494, 0.1783, 0.2138]], "relaxed_in": "r²SCAN+rVV10", "starting_structure": "a calculated one from the Alexandria database"}, "ground_state": {"method": "r²SCAN+rVV10", "program": "dft", "energy_above_hull_meV_per_atom": 7, "magnetic_order": "antiferromagnetic"}, "notes_on_the_results": {"notes": ["Electrons: 6.57 mₑ along b, 19.6 at 3° from a and 180 at 3° from the normal to the ab plane, with a harmonic mean of 14.4. Their density-of-states mass, with all bands and valleys, is 11.4 mₑ. At the edge's own wavevector, the next band of its spin lies 0.07 eV higher. Among the states within 0.1 eV of the edge, that vertical distance falls to about 0.05 eV.", "The gap of these bands, 0.35 eV, is well under HSE06's, 0.81, so their edges may be other states than the real ones, or have other shapes.", "The magnetic cell is twice as large as the crystal's primitive cell. That folds the bands, so the next band can be the same one, brought from another wavevector.", "The remaining notes are on the crystal's structure and ground state.", "The ground state's moments on plutonium are the spins alone, without the orbital moments that spin–orbit coupling brings. The real moments on plutonium, and their order, may be quite different, or they may vanish.", "In its magnetic order, a distortion strains the crystal by up to 1.0% and shifts atoms by up to 0.01 Å, which is averaged out in the structure that is given.", "The ground state's band edges weren't searched for again with spin–orbit coupling, so its gap with that may be too wide."]}, "run_times": {"this_property": ["r²SCAN+rVV10 single point with band energies, 4 runs (24 atoms, 75 k-points, spin-polarised): from 17 min (bands at 46 k-points) to 25 min (bands at 320 k-points) on 16 vCPUs (Intel Xeon), summing to 82 min.", "r²SCAN+rVV10 single point with band energies (24 atoms, 75 k-points, bands at 282 k-points, spin-polarised): 11 min on 32 vCPUs (Intel Xeon).", "BoltzTraP2, band interpolation and Boltzmann transport (24 atoms, 20 bands, 569 irreducible k-points): 7 s on 4 vCPUs (Intel Xeon).", "Together these used 28 vCPU-hours."]}}